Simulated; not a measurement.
{"formula": "W2O3(PO4)2", "space_group": "Pnma", "property": "point defect", "of": {"defect": "interstitial H"}, "method": {"name": "HSE06 supercell at one k-point, with the atoms held where r²SCAN left them after a search in PBEsol, and corrected for its size", "program": "VASP 6.6.1, with our DFT code for the band gap and the permittivities, and pydefect 0.10.1 for the correction", "known_error": "This sort of defect wasn't checked systematically, but donors' levels deeper than 0.1 eV were 0.3 eV from measured ones on average, and anion vacancies' 0.5 eV."}, "notes": ["Charges from +1 to −1 were calculated, in a supercell of 120 atoms whose images lie 10.2 Å apart. There, at one mean-value k-point, away from Γ, VASP relaxed eleven defect structures with PBEsol, and then, with r²SCAN, the best at each charge that the defect held. A relaxation stops, often at its first step in the second functional, once it is predicted to gain under 4 meV more in the first or 8 meV in the second, and that gain is counted. One that runs out of steps may have up to 50 meV left. The size correction (after Kumagai and Oba) uses a static permittivity of 11.0 to 12.2 by axis.", "VASP then ran HSE06 on three of the defect's structures and on the perfect cell, with the atoms held. Those are the states that were stable in r²SCAN or might become so, and the hybrid hasn't tested any other charge. The valence-band top is the perfect cell's highest level, moved by r²SCAN's step from its k-point to the true top, and the gap of 4.0 eV is HSE06's by our DFT code. These values leave out spin–orbit coupling, which hardly changes the ground state's gap.", "Only its likeliest places were calculated, so a lower one may have been missed. Only the nearest neighbours are listed, so longer bonds may be left out.", "In such a compound of W, HSE06's gap may be too wide as well as too narrow, and the levels' depths err with it.", "The remaining notes are on the crystal's structure and ground state.", "The gap in r²SCAN is typically 20 to 30% too narrow, by our tests."], "structure": {"cell": {"a": 15.841, "b": 6.256, "c": 8.019}, "sites": [["W", "4c", 0.0606, 0.25, 0.2356], ["W", "4c", 0.1975, 0.25, 0.597], ["P", "4c", 0.2449, 0.25, 0.003], ["P", "4c", 0.4153, 0.25, 0.5915], ["O", "4c", 0.1043, 0.25, 0.6985], ["O", "4c", 0.1525, 0.25, 0.0399], ["O", "4c", 0.157, 0.25, 0.376], ["O", "4c", 0.2617, 0.25, 0.8148], ["O", "4c", 0.3278, 0.25, 0.5176], ["O", "4c", 0.4813, 0.25, 0.453], ["O", "4c", 0.4881, 0.25, 0.1097], ["O", "8d", 0.0683, 0.5556, 0.206], ["O", "8d", 0.2095, 0.556, 0.5818]], "relaxed_in": "r²SCAN", "starting_structure": "a calculated one from the Materials Project"}, "values": {"host_band_gap_eV": 3.96, "stable_charges": [1, 0], "further_charges_may_be_stable": true, "transition_levels": [{"charges": "+1/0", "above_valence_band_eV": 3.26, "below_conduction_band_eV": 0.7}]}, "ground_state": {"method": "r²SCAN", "program": "our DFT code", "energy_above_hull_meV_per_atom": 0, "magnetic_order": "none"}, "notes_on_the_results": {"notes": ["As the Fermi level rises through the gap, the defect's charge goes from +1 to 0. (+1/0) lies 3.26 eV above the valence-band top and 0.70 eV below the conduction-band bottom. No negative state was found to be stable in the gap (but no starting structure put a second electron into the first one's distortion).", "Counting from the valence-band top, the study from r²SCAN's energies, in the same gap, has (+1/0) at 3.08 eV. That study's energy at a charge of 0 isn't plain r²SCAN's, whose self-interaction tends to spread a carrier. The trapped electron's energy is taken from its orbital, as calculated in the same structure without that carrier.", "At a charge of +1, it has 1 O at 1.10 Å. At a charge of 0, with one unpaired electron and 76% of the atoms' spin on two W, it has 1 O at 1.06 Å.", "With self-interaction taken out, the study in r²SCAN traps an electron 0.87 eV from the conduction-band bottom, at a charge of 0. Methods can differ by half an eV or more on such a carrier, even on one structure."]}, "run_times": {"this_property": ["Our DFT code, r²SCAN single point (60 atoms, 12 k-points): 30 s on 4 vCPUs (AMD EPYC).", "Our DFT code, HSE06 single point with band energies (60 atoms, 8 k-points, bands at 2 k-points): 3.2 min on 32 vCPUs (AMD EPYC).", "Our DFT code, r²SCAN single point with band energies (60 atoms, 30 k-points, bands at 4 k-points): 20 s on 16 vCPUs (AMD EPYC).", "Our DFT code, r²SCAN DFPT Γ-point phonons, permittivity and Born charges with their ground state (60 atoms, 12 k-points, further k-points of its own for the field's response): 6.3 min on 16 vCPUs (AMD EPYC).", "pydefect, finite-size charge corrections, 17 runs: 2 to 6 s each on 4 vCPUs, summing to 60 s.", "Its runs, timed or not, include those on the perfect crystal, and the semilocal search for the defect's structures."]}}